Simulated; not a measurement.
{"material": "SrZrO₃/PbSnO₃ on PbSnO₃(001)", "family": "junctions of perovskite oxides", "design": {"substrate": "PbSnO3", "face": "001", "first": "SrZrO3", "second": "PbSnO3"}, "junction": "SrZrO₃/PbSnO₃ on PbSnO₃(001)", "structure": "perovskite", "substrate": "PbSnO₃", "face": "(001)", "method": {"program": "dft", "version": "0.2.0 for most permittivities and relaxations of superlattices", "settings": "PAW at 520 eV. Each layer is relaxed in r²SCAN as a strained bulk crystal. Its band edges are those of a dielectric-dependent hybrid, which is PBE0 with its share of exact exchange set once to the inverse of the layer's electronic permittivity in r²SCAN. r²SCAN adds the shifts from a finer k-mesh and from spin–orbit coupling. The potentials at the atoms of an r²SCAN superlattice line up the two layers, whose middles are held while the interfaces relax, and the barriers are the mean of its two interfaces'."}, "check_against_measurements": {"summary": "The barrier for holes was compared with five measured junctions (Schafranek et al., 2011; Treske et al., 2015; Baniecki et al., 2017; Kim et al., 2019; Hoffmann et al., 2026), which are too few for a verdict. Two of the five are photoemission values that their authors think 0.3 and 0.4 eV too small, and two more junctions were left out since laboratories disagree. Its mean error was 0.58 eV in a value, more than the measured values' mean size of 0.34 eV, and 0.43 eV in a change between two junctions, which beats predicting no change (0.73 eV) only through one of the five. Two barriers calculated as 1.1 eV were measured as 0.16 and 0.30 eV, and one calculated as −0.54 eV as 0.15 eV. HSE06, which hadn't been chosen beforehand, did better on the same five, with 0.37 eV in a value and 0.16 eV in a change. The barrier for electrons did worse than predicting no change, with a mean error of 1.2 eV on six junctions, whose values were derived from valence offsets and gaps, or from tunnelling fits that their authors call underestimates (Kim et al., 2017 and 2019; Cho et al., 2021). Alloys and the gaps are unchecked.", "properties": {"barrier for holes": {"bar": "missed, with too few cases, an error in a change of 0.43 eV, against a bar of 0.35 and 0.73 for predicting no change, and an error in a value of 0.58 eV, against a bar of 0.17", "least_change_taken_as_resolved": "0.75 eV"}}, "failed": {"barrier for electrons": "an error in a change of 0.83 eV, against a bar of 0.13 and 0.27 for predicting no change"}}, "warnings": "An alloy is one small ordered cell, the interfaces are undoped, and the atoms don't vibrate. Whether a layer could be grown, or would relax its strain, separate or take another structure, is untested. Each bulk layer keeps a centre of inversion, so a ferroelectric is calculated unpolarised. The superlattice's free planes can polarise. In five junctions with a titanate, barring their moves in the plane changed the r²SCAN line-up by up to 0.05 eV. Relaxed in the DFT code's r²SCAN, eleven alloys' lattice constants lay from 0.1% below to 0.8% above the interpolated ones, so an alloy's strains can be out by that much. Two B cations in equal amounts are in rock-salt order, whose gap may be far from a random alloy's. The layers share an AO plane at one interface and a BO₂ plane at the other, and the barriers are the mean of the two. Those planes leave no charge even where the cations' valences differ, so any electron gas is left out.", "definitions": "The barrier for electrons is the second layer's conduction edge less the first's, and that for holes is the first's valence edge less the second's. Of the four methods, the last is the result, and the only one that the check against measurements speaks of. The substrate only sets the lattice in the plane. Strain is positive under tension, against a lattice that in an alloy is interpolated linearly between calculated ones.", "barriers_from_the_first_layer_into_the_second_eV": {"r²SCAN": {"electrons": -1.501, "holes": -0.588}, "HSE06": {"electrons": -1.655, "holes": -0.766}, "dielectric-dependent hybrid": {"electrons": -1.839, "holes": -1.058}, "that hybrid with spin–orbit coupling": {"electrons": -1.866, "holes": -1.044}}, "calculated_alignment": "straddling (type I)", "layers": [{"material": "SrZrO₃", "is_an_ordered_model_of_an_alloy": false, "strains_along_the_cell_vectors_in_the_plane_percent": [-0.91, -0.91], "principal_strains_in_the_plane_percent": [-0.91, -0.91], "strain_along_the_growth_percent": 0.56, "mean_bonds_A": {"Zr–O": 2.094}, "mean_B_O_B_angles_degrees": {"in the plane": 154.9, "across the plane": 156.9}, "electronic_permittivity_r2scan": 4.25, "share_of_exact_exchange": 0.235, "orbitals_of_the_edges_r2scan": {"valence": {"O 2p": 0.978, "Sr 5s": 0.009}, "conduction": {"O 2p": 0.026, "Zr 4d": 0.974}}, "gap_eV": {"r²SCAN": 4.28, "HSE06": 5.298, "dielectric-dependent hybrid": 5.919, "that hybrid with spin–orbit coupling": 5.913}, "structure_before_relaxing_A": {"symbols": ["O", "O", "O", "O", "O", "O", "O", "O", "O", "O", "O", "O", "Zr", "Zr", "Zr", "Zr", "Sr", "Sr", "Sr", "Sr"], "cell": [[5.759, 0.0, 0.0], [0.0, 5.759, 0.0], [0.0, 0.0, 8.265306]], "positions": [[1.295775, 1.583725, -0.206618], [4.175275, 1.295775, 0.206618], [1.583725, 4.463225, -0.206618], [4.463225, 4.175275, 0.206618], [0.287971, 0.0, 2.066326], [2.591529, 2.8795, 2.066326], [1.295775, 1.583725, 4.339271], [4.175275, 1.295775, 3.926035], [1.583725, 4.463225, 4.339271], [4.463225, 4.175275, 3.926035], [-0.287971, 0.0, 6.198979], [3.167471, 2.8795, 6.198979], [0.0, 0.0, 0.0], [2.8795, 2.8795, 0.0], [0.0, 0.0, 4.132653], [2.8795, 2.8795, 4.132653], [2.8795, 0.0, 2.066326], [0.0, 2.8795, 2.066326], [2.8795, 0.0, 6.198979], [0.0, 2.8795, 6.198979]]}, "structure_after_relaxing_A": {"symbols": ["O", "O", "O", "O", "O", "O", "O", "O", "O", "O", "O", "O", "Zr", "Zr", "Zr", "Zr", "Sr", "Sr", "Sr", "Sr"], "cell": [[5.759, 0.0, 0.0], [0.0, 5.759, 0.0], [0.0, 0.0, 8.266003]], "positions": [[1.207843, 1.672289, 7.954002], [4.087343, 1.207211, 0.312002], [1.671657, 4.551789, 7.954002], [4.551157, 4.086711, 0.312002], [0.409697, 0.100112, 2.066501], [2.469803, 2.979612, 2.066501], [1.207843, 1.672289, 4.445003], [4.087343, 1.207211, 3.821], [1.671657, 4.551789, 4.445003], [4.551157, 4.086711, 3.821], [5.349303, -0.100112, 6.199502], [3.289197, 2.779388, 6.199502], [0.0, -0.0, 0.0], [2.8795, 2.8795, 0.0], [0.0, -0.0, 4.133002], [2.8795, 2.8795, 4.133002], [2.910778, -0.17037, 2.066501], [-0.031278, 2.70913, 2.066501], [2.848222, 0.17037, 6.199502], [0.031278, 3.04987, 6.199502]]}}, {"material": "PbSnO₃", "is_an_ordered_model_of_an_alloy": false, "strains_along_the_cell_vectors_in_the_plane_percent": [0.0, 0.0], "principal_strains_in_the_plane_percent": [0.0, 0.0], "strain_along_the_growth_percent": -0.24, "mean_bonds_A": {"Sn–O": 2.066}, "mean_B_O_B_angles_degrees": {"in the plane": 160.4, "across the plane": 159.3}, "electronic_permittivity_r2scan": 5.58, "share_of_exact_exchange": 0.179, "orbitals_of_the_edges_r2scan": {"valence": {"O 2p": 0.794, "Pb 6s": 0.194, "Pb 6p": 0.005}, "conduction": {"O 2s": 0.125, "O 2p": 0.263, "Sn 5s": 0.56, "Pb 6s": 0.045, "Pb 6p": 0.006}}, "gap_eV": {"r²SCAN": 2.191, "HSE06": 2.878, "dielectric-dependent hybrid": 3.022, "that hybrid with spin–orbit coupling": 3.003}, "structure_before_relaxing_A": {"symbols": ["O", "O", "O", "O", "O", "O", "O", "O", "O", "O", "O", "O", "Sn", "Sn", "Sn", "Sn", "Pb", "Pb", "Pb", "Pb"], "cell": [[5.759, 0.0, 0.0], [0.0, 5.759, 0.0], [0.0, 0.0, 8.144]], "positions": [[1.295775, 1.583725, -0.203611], [4.175275, 1.295775, 0.203611], [1.583725, 4.463225, -0.203611], [4.463225, 4.175275, 0.203611], [0.287934, 0.0, 2.036], [2.591566, 2.8795, 2.036], [1.295775, 1.583725, 4.275611], [4.175275, 1.295775, 3.868389], [1.583725, 4.463225, 4.275611], [4.463225, 4.175275, 3.868389], [-0.287934, 0.0, 6.108], [3.167434, 2.8795, 6.108], [0.0, 0.0, 0.0], [2.8795, 2.8795, 0.0], [0.0, 0.0, 4.072], [2.8795, 2.8795, 4.072], [2.8795, 0.0, 2.036], [0.0, 2.8795, 2.036], [2.8795, 0.0, 6.108], [0.0, 2.8795, 6.108]]}, "structure_after_relaxing_A": {"symbols": ["O", "O", "O", "O", "O", "O", "O", "O", "O", "O", "O", "O", "Sn", "Sn", "Sn", "Sn", "Pb", "Pb", "Pb", "Pb"], "cell": [[5.759, 0.0, 0.0], [0.0, 5.759, 0.0], [0.0, 0.0, 8.124748]], "positions": [[1.300225, 1.57681, 7.831419], [4.179725, 1.30269, 0.293329], [1.579275, 4.45631, 7.831419], [4.458775, 4.18219, 0.293329], [0.369822, 0.029134, 2.031187], [2.509678, 2.908634, 2.031187], [1.300225, 1.57681, 4.355703], [4.179725, 1.30269, 3.769045], [1.579275, 4.45631, 4.355703], [4.458775, 4.18219, 3.769045], [5.389178, -0.029134, 6.093561], [3.249322, 2.850366, 6.093561], [0.0, -0.0, 0.0], [2.8795, 2.8795, 0.0], [0.0, -0.0, 4.062374], [2.8795, 2.8795, 4.062374], [2.92934, -0.06949, 2.031187], [-0.04984, 2.81001, 2.031187], [2.82966, 0.06949, 6.093561], [0.04984, 2.94899, 6.093561]]}}], "superlattice": {"thicknesses_A": {"PbSnO₃": 22.3, "SrZrO₃": 26.9}, "atoms_held": [1, 3, 6, 8, 11, 14, 17, 20, 23, 26, 29, 31, 34, 36, 39, 42, 45, 48, 51, 53, 56, 59, 63, 66, 70, 73, 76, 79, 82, 85, 89, 92, 95, 98, 102, 105, 108, 111, 115, 118], "structure_before_relaxing_A": {"symbols": ["O", "O", "O", "O", "O", "O", "O", "O", "O", "O", "O", "O", "O", "O", "O", "O", "O", "O", "O", "O", "O", "O", "O", "O", "O", "O", "O", "O", "O", "O", "O", "O", "O", "Sn", "Sn", "Sn", "Sn", "Sn", "Sn", "Sn", "Sn", "Sn", "Sn", "Sn", "Pb", "Pb", "Pb", "Pb", "Pb", "Pb", "Pb", "Pb", "Pb", "Pb", "Pb", "O", "O", "O", "O", "O", "O", "O", "O", "O", "O", "O", "O", "O", "O", "O", "O", "O", "O", "O", "O", "O", "O", "O", "O", "O", "O", "O", "O", "O", "O", "O", "O", "O", "O", "O", "O", "O", "O", "O", "Zr", "Zr", "Zr", "Zr", "Zr", "Zr", "Zr", "Zr", "Zr", "Zr", "Zr", "Zr", "Zr", "Sr", "Sr", "Sr", "Sr", "Sr", "Sr", "Sr", "Sr", "Sr", "Sr", "Sr", "Sr", "Sr"], "cell": [[5.759, 0.0, 0.0], [0.0, 5.759, 0.0], [0.0, 0.0, 49.207567]], "positions": [[1.300225, 1.57681, 48.914238], [1.300225, 1.57681, 7.831419], [1.300225, 1.57681, 15.956167], [4.179725, 1.30269, 8.418077], [4.179725, 1.30269, 16.542825], [1.579275, 4.45631, 48.914238], [1.579275, 4.45631, 7.831419], [1.579275, 4.45631, 15.956167], [4.458775, 4.18219, 8.418077], [4.458775, 4.18219, 16.542825], [0.369822, 0.029134, 2.031187], [0.369822, 0.029134, 10.155935], [0.369822, 0.029134, 18.280683], [2.509678, 2.908634, 2.031187], [2.509678, 2.908634, 10.155935], [2.509678, 2.908634, 18.280683], [1.300225, 1.57681, 4.355703], [1.300225, 1.57681, 12.480451], [1.300225, 1.57681, 20.605199], [4.179725, 1.30269, 3.769045], [4.179725, 1.30269, 11.893793], [4.179725, 1.30269, 20.018541], [1.579275, 4.45631, 4.355703], [1.579275, 4.45631, 12.480451], [1.579275, 4.45631, 20.605199], [4.458775, 4.18219, 3.769045], [4.458775, 4.18219, 11.893793], [4.458775, 4.18219, 20.018541], [5.389178, 5.729866, 6.093561], [5.389178, 5.729866, 14.218309], [3.249322, 2.850366, 6.093561], [3.249322, 2.850366, 14.218309], [3.249322, 2.850366, 22.343057], [0.0, 0.0, 0.0], [0.0, 0.0, 8.124748], [0.0, 0.0, 16.249496], [2.8795, 2.8795, 8.124748], [2.8795, 2.8795, 16.249496], [0.0, 0.0, 4.062374], [0.0, 0.0, 12.187122], [0.0, 0.0, 20.31187], [2.8795, 2.8795, 4.062374], [2.8795, 2.8795, 12.187122], [2.8795, 2.8795, 20.31187], [2.92934, 5.68951, 2.031187], [2.92934, 5.68951, 10.155935], [2.92934, 5.68951, 18.280683], [5.70916, 2.81001, 2.031187], [5.70916, 2.81001, 10.155935], [5.70916, 2.81001, 18.280683], [2.82966, 0.06949, 6.093561], [2.82966, 0.06949, 14.218309], [0.04984, 2.94899, 6.093561], [0.04984, 2.94899, 14.218309], [0.04984, 2.94899, 22.343057], [1.207843, 1.672289, 24.097557], [1.207843, 1.672289, 32.36356], [1.207843, 1.672289, 40.629563], [4.087343, 1.207211, 24.72156], [4.087343, 1.207211, 32.987563], [4.087343, 1.207211, 41.253566], [4.087343, 1.207211, 0.312002], [1.671657, 4.551789, 24.097557], [1.671657, 4.551789, 32.36356], [1.671657, 4.551789, 40.629563], [4.551157, 4.086711, 24.72156], [4.551157, 4.086711, 32.987563], [4.551157, 4.086711, 41.253566], [4.551157, 4.086711, 0.312002], [0.409697, 0.100112, 26.476059], [0.409697, 0.100112, 34.742062], [0.409697, 0.100112, 43.008065], [2.469803, 2.979612, 26.476059], [2.469803, 2.979612, 34.742062], [2.469803, 2.979612, 43.008065], [1.207843, 1.672289, 28.854561], [1.207843, 1.672289, 37.120564], [1.207843, 1.672289, 45.386567], [4.087343, 1.207211, 28.230558], [4.087343, 1.207211, 36.496561], [4.087343, 1.207211, 44.762564], [1.671657, 4.551789, 28.854561], [1.671657, 4.551789, 37.120564], [1.671657, 4.551789, 45.386567], [4.551157, 4.086711, 28.230558], [4.551157, 4.086711, 36.496561], [4.551157, 4.086711, 44.762564], [5.349303, 5.658888, 22.343057], [5.349303, 5.658888, 30.60906], [5.349303, 5.658888, 38.875063], [5.349303, 5.658888, 47.141066], [3.289197, 2.779388, 30.60906], [3.289197, 2.779388, 38.875063], [3.289197, 2.779388, 47.141066], [0.0, 0.0, 24.409558], [0.0, 0.0, 32.675561], [0.0, 0.0, 40.941564], [2.8795, 2.8795, 24.409558], [2.8795, 2.8795, 32.675561], [2.8795, 2.8795, 40.941564], [2.8795, 2.8795, -0.0], [0.0, 0.0, 28.54256], [0.0, 0.0, 36.808563], [0.0, 0.0, 45.074566], [2.8795, 2.8795, 28.54256], [2.8795, 2.8795, 36.808563], [2.8795, 2.8795, 45.074566], [2.910778, 5.58863, 26.476059], [2.910778, 5.58863, 34.742062], [2.910778, 5.58863, 43.008065], [5.727722, 2.70913, 26.476059], [5.727722, 2.70913, 34.742062], [5.727722, 2.70913, 43.008065], [2.848222, 0.17037, 22.343057], [2.848222, 0.17037, 30.60906], [2.848222, 0.17037, 38.875063], [2.848222, 0.17037, 47.141066], [0.031278, 3.04987, 30.60906], [0.031278, 3.04987, 38.875063], [0.031278, 3.04987, 47.141066]]}, "structure_after_relaxing_A": {"symbols": ["O", "O", "O", "O", "O", "O", "O", "O", "O", "O", "O", "O", "O", "O", "O", "O", "O", "O", "O", "O", "O", "O", "O", "O", "O", "O", "O", "O", "O", "O", "O", "O", "O", "Sn", "Sn", "Sn", "Sn", "Sn", "Sn", "Sn", "Sn", "Sn", "Sn", "Sn", "Pb", "Pb", "Pb", "Pb", "Pb", "Pb", "Pb", "Pb", "Pb", "Pb", "Pb", "O", "O", "O", "O", "O", "O", "O", "O", "O", "O", "O", "O", "O", "O", "O", "O", "O", "O", "O", "O", "O", "O", "O", "O", "O", "O", "O", "O", "O", "O", "O", "O", "O", "O", "O", "O", "O", "O", "O", "Zr", "Zr", "Zr", "Zr", "Zr", "Zr", "Zr", "Zr", "Zr", "Zr", "Zr", "Zr", "Zr", "Sr", "Sr", "Sr", "Sr", "Sr", "Sr", "Sr", "Sr", "Sr", "Sr", "Sr", "Sr", "Sr"], "cell": [[5.759, 0.0, 0.0], [0.0, 5.759, 0.0], [0.0, 0.0, 49.207567]], "positions": [[1.272796, 1.576133, 48.8612], [1.300225, 1.57681, 7.831419], [1.297722, 1.578077, 15.956939], [4.179725, 1.30269, 8.418077], [4.178057, 1.299677, 16.54043], [1.587829, 4.480157, 48.858502], [1.579275, 4.45631, 7.831419], [1.579518, 4.455005, 15.956929], [4.458775, 4.18219, 8.418077], [4.469285, 4.17147, 16.539748], [0.377516, 0.015465, 2.022752], [0.369822, 0.029134, 10.155935], [0.366827, 0.029142, 18.282848], [2.55196, 2.851675, 2.051814], [2.509678, 2.908634, 10.155935], [2.504617, 2.88228, 18.279601], [1.290616, 1.585061, 4.358751], [1.300225, 1.57681, 12.480451], [1.291295, 1.581159, 20.632983], [4.16776, 1.283712, 3.770753], [4.179725, 1.30269, 11.893793], [4.135093, 1.257912, 20.050198], [1.598078, 4.474441, 4.349974], [1.579275, 4.45631, 12.480451], [1.611149, 4.485091, 20.614729], [4.491866, 4.155094, 3.77093], [4.458775, 4.18219, 11.893793], [4.474815, 4.160219, 20.021881], [5.389501, 5.722254, 6.09205], [5.389178, 5.729866, 14.218309], [3.252116, 2.854331, 6.094595], [3.249322, 2.850366, 14.218309], [3.22576, 2.805796, 22.332231], [0.004701, -0.000111, -0.037375], [0.0, 0.0, 8.124748], [-0.000199, -0.001337, 16.249379], [2.8795, 2.8795, 8.124748], [2.879909, 2.879512, 16.248602], [0.005378, 0.000636, 4.058072], [0.0, 0.0, 12.187122], [0.002715, -0.010198, 20.314543], [2.879018, 2.884792, 4.070268], [2.8795, 2.8795, 12.187122], [2.876373, 2.889998, 20.308825], [2.920665, 5.76109, 2.030986], [2.92934, 5.68951, 10.155935], [2.925858, 5.708628, 18.29144], [5.704845, 2.838606, 2.029316], [5.70916, 2.81001, 10.155935], [5.71045, 2.812332, 18.271218], [2.830777, 0.071507, 6.097856], [2.82966, 0.06949, 14.218309], [0.04753, 2.955104, 6.093917], [0.04984, 2.94899, 14.218309], [0.05019, 2.910054, 22.327894], [1.200716, 1.696527, 24.155024], [1.207843, 1.672289, 32.36356], [1.206151, 1.672465, 40.630083], [4.09518, 1.221766, 24.698908], [4.087343, 1.207211, 32.987563], [4.084035, 1.204126, 41.250741], [4.144237, 1.228927, 0.213105], [1.724487, 4.60904, 24.168314], [1.671657, 4.551789, 32.36356], [1.672186, 4.552856, 40.629813], [4.541643, 4.113717, 24.757864], [4.551157, 4.086711, 32.987563], [4.553116, 4.083434, 41.251024], [4.533049, 4.123317, 0.202965], [0.398037, 0.108691, 26.475332], [0.409697, 0.100112, 34.742062], [0.401377, 0.099506, 43.00898], [2.48032, 2.967994, 26.477026], [2.469803, 2.979612, 34.742062], [2.472856, 2.979066, 43.002677], [1.209602, 1.674203, 28.854306], [1.207843, 1.672289, 37.120564], [1.194668, 1.684129, 45.364837], [4.087798, 1.207951, 28.238471], [4.087343, 1.207211, 36.496561], [4.077331, 1.199471, 44.771988], [1.674219, 4.554601, 28.848487], [1.671657, 4.551789, 37.120564], [1.681745, 4.56249, 45.362864], [4.556117, 4.085316, 28.235307], [4.551157, 4.086711, 36.496561], [4.555757, 4.079257, 44.774381], [5.393873, 5.757987, 22.332868], [5.35082, 5.6593, 30.609349], [5.349303, 5.658888, 38.875063], [5.369076, 5.673403, 47.137381], [3.289252, 2.781804, 30.609975], [3.289197, 2.779388, 38.875063], [3.260776, 2.789822, 47.133223], [0.006681, -0.020035, 24.413803], [0.0, 0.0, 32.675561], [-0.001867, -0.000486, 40.941255], [2.884791, 2.889855, 24.422622], [2.8795, 2.8795, 32.675561], [2.879974, 2.879186, 40.938357], [2.86557, 2.891398, -0.029732], [-0.00047, 0.00208, 28.543839], [0.0, 0.0, 36.808563], [0.001045, -0.003884, 45.075309], [2.883644, 2.883178, 28.545623], [2.8795, 2.8795, 36.808563], [2.872319, 2.875438, 45.063704], [2.909589, 5.603219, 26.46885], [2.910778, 5.58863, 34.742062], [2.90659, 5.587845, 43.008822], [5.734626, 2.705902, 26.478703], [5.727722, 2.70913, 34.742062], [5.727903, 2.707528, 43.010226], [2.859614, 0.146004, 22.32934], [2.848196, 0.171549, 30.607763], [2.848222, 0.17037, 38.875063], [2.850201, 0.153291, 47.139183], [0.032214, 3.050261, 30.608581], [0.031278, 3.04987, 38.875063], [0.014807, 3.028574, 47.14567]]}}, "run_times": ["r²SCAN relaxation of a strained layer in the DFT code, 4 runs (20 atoms): 47 to 63 s each on 16 vCPUs (AMD EPYC, Intel Xeon).", "r²SCAN bands and permittivity of a strained layer in the DFT code, 2 runs (20 atoms): 135 to 194 s each on 16 vCPUs (AMD EPYC, Intel Xeon).", "r²SCAN, HSE06, dielectric-dependent hybrid and spin–orbit levels of a strained layer in the DFT code, 2 runs (20 atoms): 162 to 270 s each on 16 vCPUs (AMD EPYC, Intel Xeon).", "r²SCAN relaxation of the superlattice (120 atoms): 300 s on 16 vCPUs (Intel Xeon)."]}